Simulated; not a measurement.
{"formula": "MgZn3(CO3)4", "space_group": "R-3", "property": "large polarons", "method": {"name": "r²SCAN, by Fröhlich's model and Feynman's solution of it, from the band masses, the Born charges and the vibrations at Γ", "program": "dft", "known_error": "In our tests on six simple semiconductors and halides, the electrons' coupling lay within 20% of the value that follows from measurements in five (listed by Devreese, arXiv:cond-mat/0004497) and was half of it in CuCl (whose measured phonon we took from memory), and holes, edges of d or f bands and compounds of Pb, Bi or Po weren't tested."}, "notes": ["Masses are in electron masses, at the polar phonons' energy from each band edge, and α is the Fröhlich coupling. The model leaves out short-range forces, which can trap a carrier whatever its α.", "The remaining notes are on the crystal's structure and ground state.", "The gap in r²SCAN is typically 20 to 30% too narrow, by our tests."], "values": {"electron_frohlich_coupling": 3.25, "electron_polaron_binding_meV": 200, "electron_polaron_mass_m_e": 1.7, "hole_frohlich_coupling": null, "hole_polaron_binding_meV": null, "hole_polaron_mass_m_e": null, "mean_longitudinal_polar_phonon_meV": 61}, "structure": {"cell": {"a": 4.647, "c": 29.899}, "sites": [["Mg", "3a", 0, 0, 0], ["Zn", "3b", 0, 0, 0.5], ["Zn", "6c", 0, 0, 0.2502], ["C", "6c", 0, 0, 0.125], ["C", "6c", 0, 0, 0.375], ["O", "18f", 0.0003, 0.2767, 0.875], ["O", "18f", 0.0041, 0.7256, 0.6251]], "relaxed_in": "r²SCAN", "starting_structure": "a guess, made by putting other elements into another crystal's structure, and relaxing or resizing it with learned potentials"}, "ground_state": {"method": "r²SCAN", "program": "dft", "energy_above_hull_meV_per_atom": 0, "magnetic_order": "none"}, "notes_on_the_results": {"notes": ["ε∞ is 3.09 and ε₀ is 8.79, and 1/ε∞ − 1/ε₀, as a mean over directions, is 0.211. The longitudinal polar modes that screen most lie between 29 and 195 meV. One mean stands for them only roughly.", "Electrons: the conductivity mass is 0.80, and α uses ⟨√m⟩² = 0.88. Summed over the polar modes, α is 3.25, and with a mean phonon of 59 meV the length √(ħ/2mω) is 8.6 Å. The polaron is bound by 200 meV, and its mass is 1.7. With the band's anisotropy, the coupling adds to the polaron's mass, to first order, as α = 3.61 would in a round band. By direction and band, the masses run from about 0.56 to 2.7 or more, so one mass stands for them only roughly.", "Holes: by our interpolation, one of their bands is flat, or curves the other way, in some direction, so no mass is given, and the model isn't applied.", "Each band within 0.12 eV of an edge is calculated out to 0.4 Å⁻¹ from it, and interpolated smoothly between the calculated directions. The conductivity mass is from the carriers' mean squared speed in those bands, by Boltzmann's weights. Their kT is set to two fifths of the phonons' energy, so that a parabolic band's current would be carried at that energy.", "For the coupling and the range of masses, a band is taken as a parabola in each direction, which understates α and the polaron's mass where it flattens further out. Where it doesn't reach the phonons' energy, the parabola is fitted where it comes nearest to that, and is rough. In the coupling, a split-off band counts by its Boltzmann factor at 300 K, or is left out if it's over 0.04 eV away and flat in some direction. A polaron's mass is the conductivity mass times the factor that Feynman's whole solution gives for the ellipsoid that best fits its band."]}, "run_times": {"this_property": ["r²SCAN DFPT Γ-point phonons, permittivity and Born charges with their ground state (20 atoms, 50 k-points, further k-points of its own for the field's response): 26 s on 16 vCPUs (AMD EPYC).", "r²SCAN single point with band energies, 2 runs (20 atoms, 50 k-points): 8 s (bands at 77 k-points) and 11 s (bands at 189 k-points) on 16 vCPUs (AMD EPYC).", "r²SCAN single point with band energies (20 atoms, 50 k-points, bands at 190 k-points): 57 s on 4 vCPUs (Intel Xeon).", "Together these used 16 vCPU-minutes."]}}